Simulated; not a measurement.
{"formula": "HfTiW14", "space_group": "Cmmm", "property": "optical response and colour of a metal", "method": {"name": "r²SCAN", "program": "dft", "known_error": "In our tests on 21 metals, its reflectance near 633 nm missed the measured one by 4 percentage points in the median, but by 19 to 28 in copper, TiN and AuAl₂, and in an earlier test by 38 in VN."}, "notes": ["The spectrum is that of independent particles, without local fields or spin–orbit coupling. The free electrons' damping isn't calculated, but taken as 0.1 eV. The transitions between bands are smeared by 0.1 eV, and their lifetimes, which would smooth peaks and dips, are left out.", "A reflectance is a flat surface's at normal incidence, and the colour is that of its mirror reflection in daylight. They and ε are means over polarisations. The film is free-standing and has that mean ε, and the sunlight is AM1.5G. The sphere is far smaller than the wavelength, and a value for a range is a mean over photon energy.", "The lowest plasmon is taken as the first energy at which ε₁ rises through zero with an ε₂ under 2, or under 5 if that zero is sharp. The strongest peak of energy loss can lie far higher. Over 8 eV ε₁ often grazes zero, so the plasmon can be many eV wide, and another zero could have counted. Its energy hasn't been tested against measurement."], "values": {"unscreened_plasma_energy_of_free_electrons_eV": 5.76, "least_unscreened_plasma_energy_over_polarisations_eV": 5.63, "polarisation_of_plasmon_and_onset": "none, as they are those of the mean ε", "lowest_plasmon_eV": 15.78, "interband_onset_eV": null, "reflectance_percent": {"450 nm": 53, "550 nm": 55, "633 nm": 59, "650 nm": 59}, "permittivity_at_633_nm": {"ε1": -1.9, "ε2": 25}, "interband_ε2": {"0.5 eV": 64, "0.75 eV": 36, "1 eV": 36, "1.25 eV": 36, "1.5 eV": 34, "2 eV": 24, "3 eV": 19, "5 eV": 19}, "plasmonic_quality_−ε1/ε2_at_633_nm": 0.08, "colour_CIELAB": {"L*": 80, "a*": 1, "b*": 3, "C*": 3}, "sunlight_absorbed_by_an_opaque_piece_percent": 37, "daylight_through_a_10_nm_film_percent": 19, "width_of_hyperbolic_range_eV": 0.0, "absorption_of_a_small_sphere_in_water_um2_per_um3": {"400 to 700 nm": 12, "700 to 1350 nm": 4.1}, "mean_interband_ε2_from_800_to_2500_nm": 38}, "structure": {"cell": {"a": 6.354, "b": 9.017, "c": 8.999}, "sites": [["Hf", "2a", 0, 0, 0], ["Ti", "2b", 0.5, 0, 0], ["W", "2c", 0.5, 0, 0.5], ["W", "2d", 0, 0, 0.5], ["W", "4e", 0.25, 0.25, 0], ["W", "4f", 0.25, 0.25, 0.5], ["W", "8n", 0, 0.2507, 0.25], ["W", "8o", 0.2521, 0, 0.2565]], "relaxed_in": "r²SCAN", "starting_structure": "a calculated one from the Alexandria database"}, "ground_state": {"method": "r²SCAN", "program": "dft", "energy_above_hull_meV_per_atom": 61, "magnetic_order": "none"}, "notes_on_the_results": {"notes": ["The free electrons' plasma energy is 5.76 eV (5.9 along a, 5.7 along b and 5.6 along c). The mean ε₁ first rises through zero at 2.25 eV, but with an ε₂ of 22 that is too damped to count as a plasmon. The lowest zero that is sharp, or has little loss, is the plasmon at 15.78 eV.", "Up to 8 eV, the mean ε₂ of the transitions between bands has a local peak of 22 at 5.4 eV. It is already over 1 at 0.3 eV, the lowest energy that is looked at, so no onset is given. A clear window, in which it stays under 1 just above the plasmon, is looked for only where the plasmon lies under 5 eV.", "The absorption of a small sphere of it in water has no strong, clear peak between 0.5 and 5 eV, but rises to 26 μm² per μm³ by 5 eV. The sphere's plasmon needs ε₁ near −3.5 and a small ε₂.", "From 3.10 eV to 3.46 eV, ε₁ is negative for one polarisation and positive for another, and that is the widest of several such stretches. But to count as hyperbolic it has to be larger in size than ε₂ in both, and no such range is 0.05 eV wide. Within that stretch it comes nearest at 3.32 eV, where ε is −0.75 + 18i along a, 2.2 + 19i along b and 1.1 + 18i along c."]}, "run_times": {"this_property": ["r²SCAN single point with independent-particle optics (16 atoms, 256 k-points, 277 bands, k·p interpolation between the k-points): 1.8 min on 16 vCPUs (AMD EPYC)."]}}